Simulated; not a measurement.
{"material": "amorphous Si₅₉P₂₅Al₁₆ oxide", "nominal_atomic_percent": {"Al": 5.25, "O": 67.16, "P": 8.21, "Si": 19.38}, "how_its_cells_were_made": "The learned potential PET-MAD-S 1.6 cooled 6 melts of about 102 atoms (starting temperature 4200 to 4500 K) at 92 to 99 K/ps, with its pressure corrected to DFT's, to 45% of their starting temperature, and then to 300 K in a few ps. VASP, in r²SCAN+rVV10 without spin, then relaxed each glass's atoms and volume at 0 K. Springs kept the hot anions from pairing. So fast a quench leaves more disorder than a real glass has, and the composition may really crystallise or unmix.", "cell": "Number 1 of 5. One cell's values scatter about the glass's.", "atoms_in_the_cell": {"Al": 5, "O": 70, "P": 9, "Si": 20}, "structure": {"method": "A learned potential's quench, last relaxed in r²SCAN+rVV10 by our DFT code.", "cubic_cell_side_angstrom": 11.512, "positions_angstrom": {"Al": [[7.99, 3.81, 8.45], [2.38, 1.9, 6.26], [2.26, 4.14, 8.63], [4.8, 10.72, 10.4], [10.67, 0.31, 2.41]], "O": [[3.58, 0.38, 9.94], [6.4, 1.37, 2.2], [1.43, 7.95, 2.24], [8.04, 7.5, 8.91], [10.35, 10.55, 10.55], [8.73, 0.61, 6.07], [5.61, 6.44, 2.71], [9.64, 8.27, 7.07], [9.62, 4.58, 8.59], [8.47, 2.72, 3.22], [3.21, 0.8, 2.38], [7.96, 5.82, 3.69], [5.06, 10.53, 2.21], [5.96, 11.38, 6.71], [11.49, 8.52, 0.05], [1.05, 3.86, 4.46], [2.94, 2.26, 4.66], [7.61, 10.6, 1.71], [5.5, 10.07, 8.98], [7.32, 10.84, 4.53], [3.32, 1.21, 7.57], [7.84, 11.21, 8.49], [8.16, 3.33, 0.85], [9.98, 7.26, 4.79], [10.3, 4.03, 1.97], [10.34, 0.22, 8.0], [11.06, 4.16, 6.62], [2.05, 2.94, 2.39], [3.38, 4.63, 3.74], [6.92, 4.47, 7.29], [10.0, 6.6, 2.29], [2.64, 2.66, 9.46], [2.1, 3.61, 6.87], [10.78, 10.34, 1.56], [7.24, 9.13, 7.1], [3.94, 9.4, 11.29], [2.58, 10.02, 3.3], [8.32, 8.41, 3.04], [2.88, 7.65, 7.34], [0.37, 5.97, 0.73], [6.8, 5.6, 0.57], [9.52, 9.87, 5.35], [5.33, 6.66, 7.51], [0.62, 4.8, 8.83], [6.67, 8.22, 1.0], [5.81, 5.59, 5.2], [0.09, 9.18, 4.23], [6.19, 3.89, 3.2], [5.87, 0.03, 11.45], [7.4, 4.11, 10.03], [8.47, 2.21, 8.07], [0.79, 1.25, 6.48], [3.38, 5.38, 8.72], [9.37, 5.41, 11.48], [7.72, 6.84, 6.46], [0.74, 0.87, 2.91], [11.21, 2.57, 8.54], [4.57, 11.35, 4.54], [0.44, 8.38, 6.53], [9.55, 0.24, 3.75], [4.13, 7.67, 9.59], [1.34, 5.99, 6.09], [1.32, 0.58, 8.96], [4.51, 6.98, 0.42], [2.26, 7.49, 11.25], [6.42, 1.74, 4.77], [2.35, 7.93, 4.74], [9.13, 8.82, 0.51], [9.9, 1.63, 1.48], [1.53, 1.33, 0.52]], "P": [[8.82, 11.12, 4.9], [1.83, 1.41, 1.94], [9.23, 2.91, 1.87], [8.22, 7.92, 7.51], [3.72, 7.93, 11.02], [10.43, 9.68, 0.2], [10.96, 4.06, 8.19], [2.49, 3.49, 3.81], [2.76, 1.2, 9.01]], "Si": [[9.04, 7.03, 3.52], [0.14, 1.09, 7.93], [1.76, 7.54, 6.19], [6.03, 0.2, 5.16], [10.4, 5.52, 1.2], [0.98, 7.49, 0.77], [6.81, 2.42, 3.35], [6.23, 11.42, 1.47], [5.95, 6.81, 1.19], [10.59, 8.57, 5.6], [8.82, 0.72, 7.75], [6.59, 10.4, 7.88], [7.91, 4.68, 11.38], [3.82, 11.0, 3.13], [1.53, 8.8, 3.63], [7.95, 9.03, 1.59], [6.37, 5.42, 3.72], [3.92, 6.78, 8.22], [6.44, 5.84, 6.67], [1.01, 4.47, 5.95]]}}, "density": {"method": "The volume that VASP's r²SCAN+rVV10 gave after the learned potential's quench.", "known_error": "It was 4% from the measured density (root mean square) in 45 oxide glasses and dense films.", "g_per_cm3": 2.28}, "thermal_conductivity": {"method": "Calculated by the harmonic theory of Allen and Feldman, in r²SCAN+rVV10 without spin, by our plane-wave PAW DFT code. That relaxed the cell's atoms again at its volume, to 0.003 eV/Å, and found its force constants by perturbation theory, at 500 eV and Γ. They were interpolated to 4×4×4 wavevectors, with the long-ranged forces of the Born charges. A mode's diffusivity sums its couplings to the others by the heat flux, and we gave that sum's delta function a Gaussian's standard deviation of 1.5 meV, which is four spacings of the lower half of the modes. The modes have Bose–Einstein statistics, and the structure is frozen at every temperature. Anharmonicity, the long free paths of sound waves, any electrons' heat and a film's interfaces are left out.", "known_error": "It usually reads low, and it failed its check on films. For about 55 bulk oxide glasses at room temperature, it gave a median 0.8 of the measured value, and 0.65 to 1.1 for eight in ten. About a quarter of those were measured as diffusivities, which we multiplied by our own heat capacities. For 19 oxide and nitride films the median was 0.8 too, but that range was 0.5 to 1.6, and it predicted the changes between one laboratory's films no better than assuming none. In–Zn and In–Ga–Zn oxides read 0.45 to 0.75, and no oxide of Hf or Zr could be checked. Other temperatures are nearly unchecked, and the cold values can be much lower still, as Si₃N₄'s was at 100 K.", "at_300_k_w_per_m_k": 0.786, "along_x_y_and_z_at_300_k_w_per_m_k": [0.889, 0.827, 0.641], "by_temperature_w_per_m_k": {"100 K": 0.408, "150 K": 0.553, "200 K": 0.655, "250 K": 0.729, "300 K": 0.786, "400 K": 0.865, "500 K": 0.916, "600 K": 0.949}}, "dielectric_response": {"method": "Perturbation theory in r²SCAN+rVV10 by our DFT code, on a shifted 2×2×2 mesh, with the ions' part from the harmonic modes at Γ. One soft mode can dominate that part in a cell.", "known_error": "These weren't themselves checked against measurements. In 356 oxide cells both constants were a median 2% above those of a method in VASP, whose static constant erred by about 25% against measured oxides. That one was 1.6 to 1.8 times too high for five of nine films with much La or Zr, and only 0.4 to 0.6 of the four highest measured constants, those of Nb₂O₅, SrTa₂O₆, LaLuO₃ and a bismuth borate.", "electronic_dielectric_constant": 2.16, "static_dielectric_constant": 3.98, "mean_born_charges_e": {"Al": 2.72, "O": -1.56, "P": 3.37, "Si": 3.25}}, "notes_on_the_results": {"remarks": ["One melt gave no relaxation. The relaxation stalled."]}, "run_times": ["r²SCAN+rVV10 relaxation, perturbation theory with a field and Allen–Feldman sums in our DFT code (104 atoms): 429 s on 16 vCPUs (AMD EPYC)."]}